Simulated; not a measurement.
{"formula": "AmZnPO", "space_group": "R-3m", "property": "electric field gradients and quadrupole couplings", "method": {"name": "r²SCAN", "program": "dft", "known_error": "In our tests on 74 crystals, none a known magnet or with a U, 83 quadrupole couplings lay typically 10% from the measured ones, but small ones can be far off, and in four salts with nearly degenerate d orbitals Fe's Mössbauer splittings were mostly 1.6 to 3 times too large."}, "notes": ["The gradients are for atoms at rest. Vzz is the tensor's principal value of largest size. A coupling is the size of eQVzz/h, for the isotope's tabulated quadrupole moment Q (Stone, IAEA, INDC(NDS)-0833, 2021).", "Spin–orbit coupling is left out, which can move the gradients at and beside Am. In our tests it moved some heavy elements' by next to nothing, and Bi's in Bi₂Se₃ by over half.", "The gradients are those of the magnetic state, whose order, uneven filling of the orbitals or slight distortion can give a site a gradient or an asymmetry that the structure's symmetry forbids. Where it makes a site's atoms differ, the largest is given. An NQR line leaves out the hyperfine field of that order, which would split it.", "The remaining notes are on the crystal's structure and ground state.", "Nearly all the compounds of Am from which the hull is built are copies of like elements' compounds, so a missing competing phase is likelier than usual.", "A partly filled 5f shell has several states in r²SCAN, and a calculation can end in one that is up to 0.1 eV per atom above the lowest, with another gap and another ranking of the magnetic orders. In our tests, r²SCAN's volumes for metals with moments on americium ran from 4 to 15% too large. In our tests against measurement, r²SCAN bound trivalent americium too weakly, by about 0.8 eV for each Am atom, and tetravalent by 0.4. So it can make americium divalent where it really isn't.", "The ground state's moments on americium are the spins alone, without the orbital moments that spin–orbit coupling brings. In trivalent americium, the usual kind, the orbital moment cancels the spin, so americium may really have no moment.", "DFT can miss strong correlation in the 5f bands of americium, so the real states at the Fermi level may be quite different.", "r²SCAN can give a metal moments that are too large, or that the real one lacks, and can choose the wrong order."], "caution": "Some of these results are doubtful; see the notes after them.", "values": {"sites": {"Am": {"Vzz_1e21_V_per_m2": null}, "Zn": {"Vzz_1e21_V_per_m2": 3.41, "asymmetry": 0.0, "Vzz_axis": "along c (towards a neighbouring P)", "isotope": "67Zn", "quadrupole_coupling_size_MHz": 10.0, "highest_NQR_line_MHz": 3.01}, "P": {"Vzz_1e21_V_per_m2": 0.98, "asymmetry": 0.0}, "O": {"Vzz_1e21_V_per_m2": -0.78, "asymmetry": 0.0, "isotope": "17O", "quadrupole_coupling_size_MHz": 0.482, "highest_NQR_line_MHz": 0.145}}}, "structure": {"cell": {"a": 3.939, "c": 30.842}, "sites": [["Am", "6c", 0, 0, 0.1187], ["Zn", "6c", 0, 0, 0.3034], ["P", "6c", 0, 0, 0.3858], ["O", "6c", 0, 0, 0.1946]], "relaxed_in": "r²SCAN", "starting_structure": "a calculated one, made by putting other elements into a structure from the Materials Project or the Crystallography Open Database, with its cell estimated from like compounds, by learned potentials and a fit to DFT's volumes"}, "ground_state": {"method": "r²SCAN", "program": "dft", "energy_above_hull_meV_per_atom": 0, "magnetic_order": "ferromagnetic", "kind_of_order_is_decided_in_this_method": false}, "notes_on_the_results": {"notes": ["In 10²¹ V/m², Vzz comes out as +8.95 (asymmetry 0.00) at Am. That isn't given as a value, since the f shell may be partly filled, and this calculation can't be relied on for which of its orbitals are filled.", "At P and O, a coarser mesh of k-points may change the gradient by up to a quarter, or by 0.04 × 10²¹ V/m² where it is small.", "The remaining notes are on the crystal's structure and ground state.", "The magnetic order is undecided, since the lowest states are too close to rank with confidence.", "Spin–orbit coupling takes the ground state's density of states at the Fermi level from 0.38 to 0.54 per eV per atom. So large a change may come from a sharp peak, and is then unreliable."]}, "run_times": {"this_property": ["r²SCAN single point with electric field gradients, 2 runs (8 atoms, spin-polarised): 25 s (1,728 k-points) and 50 s (3,267 k-points) on 16 vCPUs (AMD EPYC)."]}}